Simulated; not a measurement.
{"formula": "La3AgO6", "space_group": "P2/m", "property": "point defect", "of": {"defect": "Ag on La's site", "site": ["La", "2n", 0.3854, 0.5, 0.2258]}, "method": {"name": "HSE06 supercell at one k-point, with the atoms held where r²SCAN left them after a search in PBEsol, and corrected for its size", "program": "VASP 6.6.1, with our DFT code for the band gap and the permittivities, and pydefect 0.10.1 for the correction"}, "notes": ["VASP then ran HSE06 on five of the defect's structures and on the perfect cell, with the atoms held. Those are the states that were stable in r²SCAN or might become so, with any other spin that lay lowest in PBEsol but that neither of the two could hold, and the hybrid hasn't tested any other charge. The valence-band top is the perfect cell's highest level, moved by r²SCAN's step from its k-point to the true top, and the gap of 2.5 eV is HSE06's by our DFT code.", "Where Ag has a partly filled d or f shell, its levels are less sure, since its structures and spins come from semilocal functionals, and a hybrid too can misplace such a shell.", "Each charge's spin was chosen at a k-point that splits degenerate levels, and in PBEsol unless another came close there, so a higher one may be the true one. An electron that might trap itself beside it wasn't sought. Only the nearest neighbours are listed, so longer bonds may be left out.", "The remaining notes are on the crystal's structure and ground state.", "In our tests on oxides and fluorides of Cu or Ag that is beyond divalent, the gap in r²SCAN was typically 45 to 65% narrower than HSE06's, which may itself be too wide."], "caution": "Some of these results are doubtful; see the notes after them.", "structure": {"cell": {"a": 3.979, "b": 5.754, "c": 6.978, "beta": 104.16}, "sites": [["Ag", "1a", 0, 0, 0], ["La", "1c", 0, 0, 0.5], ["La", "2n", 0.3854, 0.5, 0.2258], ["O", "2l", 0.5, 0.2538, 0.5], ["O", "4o", 0.1375, 0.2487, 0.8332]], "relaxed_in": "r²SCAN", "starting_structure": "a calculated one, made by putting other elements into a structure from the Materials Project or the Crystallography Open Database and relaxing it with the learned potential PET-OMat"}, "values": {"host_band_gap_eV": 2.47, "stable_charges": null, "transition_levels": [{"charges": "+2/0", "above_valence_band_eV": null, "below_conduction_band_eV": null}, {"charges": "0/-1", "above_valence_band_eV": 1.94, "below_conduction_band_eV": 0.53}]}, "ground_state": {"method": "r²SCAN", "program": "our DFT code", "energy_above_hull_meV_per_atom": 0, "magnetic_order": "none"}, "notes_on_the_results": {"notes": ["Charges from +4 to −2 were calculated, in a supercell of 60 atoms whose images lie 10.5 Å apart. There, at one mean-value k-point, away from Γ, VASP relaxed 26 defect structures with PBEsol, and then, with r²SCAN, the best at each charge that the defect held. A relaxation stops, often at its first step in the second functional, once it is predicted to gain under 4 meV more in the first or 8 meV in the second, and that gain is counted. One that runs out of steps may have up to 50 meV left. The size correction (after Kumagai and Oba) uses a static permittivity of 15 to 22 by axis. Of two sites it is on the one that is lowest at a charge of 0, by 1.55 eV in PBEsol. Its other charges were started only there, and on another site its levels may differ.", "The study in r²SCAN has these doubts. A hole traps itself beside it by 0.41 eV, and in the perfect crystal by 0.34 eV, so the defect hardly binds it, and the energy and levels at a charge of +1 aren't counted. Whether a charge more positive than 0 is stable isn't known, since that turns on an energy that this method can't give. The hybrid ran only on its structures, so a level beside a charge of +1 isn't settled here either.", "As the Fermi level rises through the gap, the defect's charge seems to go from +2 to 0, then −1. (+2/0) isn't settled, and came out 0.37 eV above the valence-band top and 2.10 eV below the conduction-band bottom. It takes more than one electron at once, but there the charge +1 lies 0.02 eV higher, so near that a negative U isn't shown. (0/−1) lies 1.94 eV above the valence-band top and 0.53 eV below the conduction-band bottom.", "Counting from the valence-band top, the study from r²SCAN's energies, in the same gap, has (+2/+1) at 0.35 eV; (+1/0) at 0.41 eV; (0/−1) at 2.07 eV. That study's energy at a charge of +1 isn't plain r²SCAN's, whose self-interaction tends to spread a carrier. The trapped hole's energy is taken from its orbital, as calculated in the same structure without that carrier. Not all of that study's levels are settled.", "At a charge of 0, it has 4 O at 1.98 to 2.03 Å, where La had 6 O at 2.33 to 2.50 Å (of which 2 O are now 3.36 Å away), and lies 0.9 Å off the site. At a charge of −1, with one unpaired electron and 41% of the atoms' spin on one Ag, it has 4 O at 2.13 Å, where La had 6 O at 2.33 to 2.50 Å (of which 2 O are now 3.27 Å away), and lies 0.9 Å off the site. At a charge of +2, with two unpaired electrons and 75% of the atoms' spin on one Ag and three O, it has 6 O at 2.12 to 2.64 Å, where La had 6 O at 2.33 to 2.50 Å (of which 1 O is now 2.90 Å away), and lies 0.5 Å off the site, and one O atom has moved 1.7 Å off its site, and two O have formed a bond of 1.43 Å.", "At a charge of +2, HSE06 leaves a force of 1.0 eV/Å, net of any in the perfect cell, on an atom, so that state might gain up to some tenths of an eV by relaxing. With self-interaction taken out, the study in r²SCAN traps a hole 0.41 eV from the valence-band top, at a charge of +1. Methods can differ by half an eV or more on such a carrier, even on one structure.", "In the study in r²SCAN, the last electron at a charge of −1 is bound hardly more deeply, if at all, than one that traps itself in the perfect crystal, which gains 0.42 eV with its self-interaction avoided. So it may belong or pass to the host, and that charge may not be stable. HSE06 often makes so wide a gap too narrow, by a few tenths of an eV or, in the widest, by over 2 eV, so levels may lie further from one edge or both than is given, and one just inside the true gap may be missed.", "The remaining notes are on the crystal's structure and ground state.", "The crystal's relaxation began in space group P-1 with 10 atoms in the primitive cell, and ended within 0.03 Å of the higher symmetry of space group P2/m."], "on_the_method": {"known_error": "This sort of defect wasn't checked systematically, but donors' levels deeper than 0.1 eV were 0.3 eV from measured ones on average, and anion vacancies' 0.5 eV."}}, "run_times": {"this_property": ["Our DFT code, r²SCAN single point (10 atoms, 60 k-points): 18 s on 4 vCPUs (Intel Xeon).", "Our DFT code, r²SCAN single point (10 atoms, 256 k-points): 6 s on 16 vCPUs (AMD EPYC).", "Our DFT code, HSE06 single point with band energies (10 atoms, 108 k-points, bands at 4 k-points): 3.4 min on 16 vCPUs (Intel Xeon).", "Our DFT code, r²SCAN single point with band energies (10 atoms, 128 k-points, bands at 4 k-points): 22 s on 4 vCPUs (Intel Xeon).", "Our DFT code, r²SCAN DFPT Γ-point phonons, permittivity and Born charges with their ground state (10 atoms, 90 k-points, further k-points of its own for the field's response): 38 s on 16 vCPUs (AMD EPYC).", "pydefect, finite-size charge corrections, 38 runs: 2 to 5 s each on 4 vCPUs, summing to 1.9 min.", "Its runs, timed or not, include those on the perfect crystal, and the semilocal search for the defect's structures."]}}